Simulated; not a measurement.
{"formula": "Nb2WAu", "space_group": "Cmmm", "property": "Mössbauer parameters", "of": {"nucleus": "197Au"}, "method": {"name": "r²SCAN", "program": "dft", "known_error": "Those of linear gold(I) were 11 to 38% too small, and those of square-planar gold(III) up to 1.9 mm/s off, most of all where the measured one is near zero."}, "notes": ["Spin–orbit coupling is left out, which can move the gradients at and beside W and Au. In our tests it moved some heavy elements' by next to nothing, and Bi's in Bi₂Se₃ by over half.", "Where the asymmetry is near 1, the signs and Vzz's axis say little.", "The line was fitted to shifts from −1.47 to +2.45 mm/s, so one outside that range may be further off."], "values": {"sites": {"Au": {"isomer_shift_mm_per_s": null, "quadrupole_splitting_mm_per_s": 1.7, "Vzz_1e21_V_per_m2": 14.4, "asymmetry": 0.83, "Vzz_axis": "along a"}}}, "structure": {"cell": {"a": 3.335, "b": 4.42, "c": 9.284}, "sites": [["Nb", "4k", 0, 0, 0.2463], ["W", "2b", 0.5, 0, 0], ["Au", "2c", 0.5, 0, 0.5]], "relaxed_in": "r²SCAN", "starting_structure": "a calculated one from the Alexandria database"}, "ground_state": {"method": "r²SCAN", "program": "dft", "energy_above_hull_meV_per_atom": 54, "magnetic_order": "none"}, "notes_on_the_results": {"notes": ["The parameters are for atoms at rest. Velocities are for the γ ray of 77.3 keV. The splitting has the sign of eQVzz, for the ground level's tabulated quadrupole moment Q of +547 mb (Stone, IAEA, INDC(NDS)-0833, 2021).", "At Au the isomer shift comes out as +2.89 mm/s.", "By Löwdin's projections in the DFT code, Au's d orbitals hold 9.58 electrons, and dxy + dx²−y² − (dxz + dyz)/2 − dz² is −0.03, with z along the axis of Vzz. These counts move charge from anions to cations, so they compare only between sites with like neighbours, and to about 0.03 electron. A positive imbalance makes Vzz more positive, but uneven p orbitals, which aren't counted, often outweigh it.", "The isomer shift is against a source in Pt, from the density at the nucleus by a straight line that is fitted to the measured shifts of 12 sites. It misses those by nearly a fifth of their range, so the shift isn't given as a value."]}, "run_times": {"this_property": ["r²SCAN single point with electric field gradients (4 atoms, 14,700 k-points): 2.0 min on 4 vCPUs (Intel Xeon).", "r²SCAN single point with electric field gradients on a coarser k-mesh as a check (4 atoms, 5,760 k-points): 45 s on 4 vCPUs (Intel Xeon).", "r²SCAN single point (4 atoms, 3,200 k-points): 59 s on 4 vCPUs (Intel Xeon).", "Together these used 15 vCPU-minutes."]}}